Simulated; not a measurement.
{"formula": "CsRbPaO4", "space_group": "I4mm", "property": "orbital make-up of the electronic states", "method": {"name": "r²SCAN, with Löwdin's projections of the states", "program": "our DFT code", "known_error": "In our tests on 61 crystals, our DFT code and VASP agreed within 0.05 eV on a centre and 1 point on a share nine times in ten, but another choice of orbitals often changes a share by 10 to 60% of itself, and typically moves a centre by 0.1 eV, or by 0.3 for an early metal's d and 0.7 for a metal's p."}, "notes": ["Our DFT code projects the states on free atoms' orbitals, made orthogonal by Löwdin's method, and our own script averages over energy, so counts and shares are approximate.", "A shell's centre is the mean energy of the middle 80% of its filled states, over all its element's atoms, and its marks are the means around their 10% and 90% points. Its count includes its share of the bonds, so a formally empty shell has one too.", "What a shell has below the lowest energy that is counted, as in the 2s bands of N, O and F, is left out, so its count can be short.", "Energies are from the Fermi level, and states are counted down to −12 eV, or −17 for Cs 5p and Rb 4p. A shell may have gaps between its marks, so its centre is a mean and needn't be a level. Weight in a distant band can pull a mark far out, and the centre too.", "In reality the 5f states of Pa are much changed by spin–orbit coupling and by correlation, which are left out, so their figures are only a rough guide.", "Densities of states are of both spins, and are converged to about 5%, except beside narrow peaks and in dips. Those at the Fermi level are averaged over about 0.1 eV, so beside a steep edge they take in its tail.", "The empty d shells of Cs and Rb aren't projected on, though those of Ca, Sr and Ba are. So the other atoms' figures take in part of that weight, and can read up to about a fifth higher than they would beside one of those three.", "The rest of the states lies in shells that aren't named, such as most elements' outer s, or in no orbital, as between the atoms. Most metals' empty p shells aren't projected on, so their neighbours' counts and shares take in part of that weight.", "The d shell of Pa is wide enough to take in part of the neighbours' states, so its weight in the filled states and at the Fermi level can be too high.", "These states are calculated without spin–orbit coupling, which would split Cs 5p and Rb 4p.", "The remaining notes are on the crystal's structure and ground state.", "Few compounds of Pa have been made, so a missing competing phase is likelier than usual.", "Without a U, r²SCAN can turn an insulating oxide or halide with moments into a metal.", "r²SCAN can give a metal moments that are too large, or that the real one lacks, and can choose the wrong order."], "caution": "The crystal's structure or ground state is in some doubt; see the notes after the results.", "structure": {"cell": {"a": 4.457, "c": 14.525}, "sites": [["Cs", "2a", 0, 0, 0], ["Rb", "2a", 0, 0, 0.3064], ["Pa", "2a", 0, 0, 0.6589], ["O", "2a", 0, 0, 0.5205], ["O", "2a", 0, 0, 0.797], ["O", "4b", 0, 0.5, 0.1607]], "relaxed_in": "r²SCAN", "starting_structure": "a calculated one from the Alexandria database"}, "values": {"filled_shells": {"Cs 5p": {"electrons_per_atom": 5.9, "centre_eV": -7.0, "lower_mark_eV": -7.2, "upper_mark_eV": -6.1}, "Rb 4p": {"electrons_per_atom": 5.9, "centre_eV": -9.75, "lower_mark_eV": -9.8, "upper_mark_eV": -9.7}, "Pa 6d": {"electrons_per_atom": 1.7, "centre_eV": -2.73, "lower_mark_eV": -5.0, "upper_mark_eV": -1.9}, "Pa 5f": {"electrons_per_atom": 1.6, "centre_eV": -1.62, "lower_mark_eV": -2.5, "upper_mark_eV": -0.6}, "O 2p": {"electrons_per_atom": 4.7, "centre_eV": -1.78, "lower_mark_eV": -3.1, "upper_mark_eV": -0.5}}, "states_at_the_fermi_level_per_eV_per_atom": 0.23, "mean_states_per_eV_per_atom_in_ranges_from_the_fermi_level": {"−1.5 to 0 eV": 0.78, "−0.3 to 0 eV": 0.31, "0 to 0.3 eV": 0.28, "0 to 1.5 eV": 0.095}, "shares_at_the_fermi_level_percent": {"O 2p": 75, "Pa 5f": 13, "Pa 6d": 1, "the rest": 11}, "states_at_the_fermi_level_per_eV_per_atom_of_its_element": {"Pa 6d": 0.009, "Pa 5f": 0.21, "O 2p": 0.31}}, "ground_state": {"method": "r²SCAN", "program": "our DFT code", "energy_above_hull_meV_per_atom": 68, "magnetic_order": "antiferromagnetic", "kind_of_order_is_decided_in_this_method": false}, "notes_on_the_results": {"notes": ["Within 1.5 eV of the Fermi level the density of states, per eV and atom and averaged over about 0.1 eV, is highest (1.07) at the lower end of that range. Within 1.5 eV of the Fermi level it is lowest (0.000) at the upper end of that range.", "The remaining notes are on the crystal's structure and ground state.", "The magnetic order is undecided, since the lowest states are too close to rank with confidence.", "Spin–orbit coupling takes the ground state's density of states at the Fermi level from 0.23 to 0.52 per eV per atom. So large a change may come from a sharp peak, and is then unreliable.", "The moments vanish in a run with spin–orbit coupling, so the magnetic order that is given may exist only without it."]}, "run_times": {"this_property": ["Our DFT code, r²SCAN single point with density of states (14 atoms, 192 k-points, 1,125-point k-mesh for the density of states, spin-polarised): 57 s on 16 vCPUs (AMD EPYC)."]}}